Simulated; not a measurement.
{"formula": "ZrRhSn", "space_group": "P-62c", "property": "surface energy and work function", "of": {"face": "(0 0 0 1)", "terminations": ["half a plane of Rh, with 3 Sn at 0.26 Å beneath it as cut", "half a plane of Rh, with Zr3Rh at 1.57 Å beneath it as cut"]}, "method": {"name": "r²SCAN on a slab", "program": "dft", "known_error": "In our r²SCAN tests, work functions were 0.2 eV too low on average and up to 0.7 (37 faces of 16 crystals), and five elements' mean surface energies within 21% of measurement; compounds' are untested."}, "notes": ["The surface stress is rough: in our test on one face of a metal, it went from 0.8 to 1.9 N/m with the mesh and the thickness.", "The cut leaves half of one plane on each side, and a face that ends in a whole plane can have very different values.", "The cut breaks 19.2 Zr–Sn (3.06 to 3.22 Å), 12.8 Zr–Rh (2.82 to 3.00 Å), 9.6 Rh–Sn (2.69 to 2.73 Å), 6.4 Zr–Zr (3.66 Å) and 1.1 Rh–Rh (3.13 Å) bonds per nm², for the two new faces together.", "The slab's two sides differ, so its energy and stress are their means, and any pair of numbers is in the order of the terminations.", "The slab is bare and stoichiometric. A learned potential (PET-OMat) chose its cut and starting positions, from which r²SCAN relaxed it, with its middle held. A reconstruction may have been missed, and no other thickness was tried.", "The values leave out spin–orbit coupling."], "values": {"mean_surface_energy_J_per_m2": 1.91, "work_function_eV": [4.65, 3.67], "mean_tensile_surface_stress_averaged_over_directions_N_per_m": 1.2, "outer_atoms_move_out_from_slab_middle_A": [{"Rh": -0.43}, {"Rh": -0.29}]}, "structure": {"cell": {"a": 7.352, "c": 7.299}, "sites": [["Zr", "6h", 0.0162, 0.4056, 0.25], ["Rh", "2b", 0, 0, 0.25], ["Rh", "4f", "1/3", "2/3", 0.5355], ["Sn", "6g", 0.7306, 0, 0]], "relaxed_in": "r²SCAN", "starting_structure": "a calculated one from the Materials Project", "slab": {"atoms": 72, "thickness_A": 14.6, "surface_cell": {"a": 7.35, "b": 12.73, "gamma": 90.0}}}, "ground_state": {"method": "r²SCAN", "program": "dft", "energy_above_hull_meV_per_atom": 0, "magnetic_order": "none"}, "notes_on_the_results": {"notes": ["Another cut of this face gives 1.88 J/m², as the mean of its two sides."]}, "run_times": {"this_property": ["The learned potential PET-OMat, first guess at the structure, which DFT may not use (18 atoms): 12 s on 4 vCPUs (Intel Xeon).", "The learned potential PET-OMat, screening and relaxations of candidate slabs, 3 runs (at most 112 atoms): from 58 s (1 face) to 3.7 min (12 faces) on 16 vCPUs (AMD EPYC), summing to 5.8 min.", "r²SCAN relaxation in a fixed cell, 2 runs (72 atoms, 12 k-points, cell with vacuum, 6 steps): 1.9 to 3.2 min each on 16 vCPUs (AMD EPYC).", "r²SCAN single point, 2 runs: 8 s (18 atoms, 780 k-points) and 8 s (72 atoms, 30 k-points, cell with vacuum) on one H100 GPU.", "r²SCAN single point (72 atoms, 30 k-points, cell with vacuum): 5.4 min on 16 vCPUs (Intel Xeon).", "r²SCAN single point (18 atoms, 704 k-points): 5.9 min on 4 vCPUs (Intel Xeon 6975P-C).", "r²SCAN relaxation in a fixed cell, 3 runs (cell with vacuum): from 89 s (36 atoms, 25 k-points, 7 steps) to 7.2 min (72 atoms, 15 k-points, 7 steps) on 16 vCPUs (Intel Xeon), summing to 10 min.", "r²SCAN single point, 5 runs: from 14 s (18 atoms, 576 k-points) to 3.0 min (72 atoms, 40 k-points, cell with vacuum) on 16 vCPUs, summing to 7.0 min.", "Together these used 9.4 vCPU-hours and 16 s of an H100.", "These runs were for 5 cuts of its faces together."]}}